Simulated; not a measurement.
{"formula": "CoP3", "space_group": "Im-3", "property": "point defect", "of": {"defect": "C on P's site"}, "method": {"name": "HSE06 supercell at one k-point, with the atoms held where r²SCAN left them after a search in PBEsol, and corrected for its size", "program": "VASP 6.6.1, with our DFT code for the band gap and the permittivities, and pydefect 0.10.1 for the correction", "known_error": "Only two deep acceptors' levels were checked, which were 0.06 and 0.13 eV deeper than measured; those tests had no host whose gap r²SCAN closes."}, "notes": ["This method can miss carriers that trap themselves on low-spin Co in its oxides, so it may miss one on Co here, and a shallow level may in truth be deep.", "A shallow level's depth isn't the hybrid's own, since the model takes its mass and permittivity from the study in r²SCAN. HSE06 may make the gap of a non-magnetic compound of Co far too wide, as it does pyrite's by over 1 eV, so levels may lie nearer one edge or both than is given."], "caution": "Some of these results are doubtful; see the notes after them.", "values": {"host_band_gap_eV": 0.19, "stable_charges": [0, -1], "transition_levels": [{"charges": "0/-1", "above_valence_band_eV": 0.0, "below_conduction_band_eV": 0.19, "kind": "shallow acceptor"}]}, "structure": {"cell": {"a": 7.69}, "sites": [["Co", "8c", 0.25, 0.25, 0.25], ["P", "24g", 0, 0.1455, 0.3478]], "relaxed_in": "r²SCAN", "starting_structure": "a measured one from the Crystallography Open Database"}, "ground_state": {"method": "r²SCAN", "program": "our DFT code", "energy_above_hull_meV_per_atom": 0, "magnetic_order": "none"}, "notes_on_the_results": {"notes": ["Charges from +1 to −1 were calculated, in a supercell of 64 atoms whose images lie 10.9 Å apart. There, at one mean-value k-point, away from Γ, VASP relaxed eight defect structures with PBEsol, and then, with r²SCAN, the best at each charge that the defect held. A relaxation stops, often at its first step in the second functional, once it is predicted to gain under 4 meV more in the first or 8 meV in the second, and that gain is counted. One that runs out of steps may have up to 50 meV left. The size correction (after Kumagai and Oba) uses a static permittivity of 16.8, from our DFT code's perturbation theory with r²SCAN. That functional gives this crystal next to no gap, so the permittivity is a rough one, from a coarse k-mesh that avoids the points of high symmetry, and with the response to a field in HSE06.", "VASP then ran HSE06 on two of the defect's structures and on the perfect cell, with the atoms held. Those are the states that were stable in r²SCAN or might become so, and the hybrid hasn't tested any other charge. The valence-band top is the perfect cell's highest level, moved by r²SCAN's step from its k-point to the true top, and the gap of 0.2 eV is HSE06's by our DFT code.", "As the Fermi level rises through the gap, the defect's charge goes from 0 to −1. (0/−1) is shallow: no deeper state of its hole was found, and a hydrogen-like model with a calculated band mass of 0.16 free-electron masses binds it by under 0.01 eV. No positive state was found to be stable in the gap.", "Counting from the valence-band top, the study from r²SCAN's energies, in the same gap, has (0/−1) shallow, under 0.01 eV from the valence-band top by a hydrogen-like model.", "At a charge of −1, it has 2 P at 1.91 to 1.99 Å and 2 Co at 2.22 Å, where P had 2 Co at 2.22 Å and 2 P at 2.24 to 2.34 Å.", "In HSE06 some of the charge is in a band at a charge of 0, so that state is left out.", "These further numbers aren't settled. A state at a charge of 0 isn't counted, since some of the charge is in a band. If it is counted, then by HSE06's own states, at 0 and −1, (0/−1) lies 0.57 eV inside the valence band. The energy of so spread a hole depends on the cell. At its one k-point, the perfect crystal's highest filled level lies 1.04 eV below the valence-band top, and the hole gains up to 0.14 eV by exchange with itself.", "With so narrow a gap in r²SCAN the bands are far from parabolic, so the band mass is rough, and so is a shallow level's depth. Only the nearest neighbours are listed, so longer bonds may be left out.", "In r²SCAN the crystal's bands meet or nearly do, so its step to the valence-band top is rough.", "The remaining notes are on the crystal's structure and ground state.", "The ground state's bands, in r²SCAN, touch or overlap only slightly, and that functional can close a real gap."]}, "run_times": {"this_property": ["Our DFT code, r²SCAN single point (16 atoms, 4×4×4 k-mesh): 7 s on 4 vCPUs (AMD EPYC).", "Our DFT code, HSE06 single point with band energies, 2 runs (16 atoms, 4×4×4 k-mesh): 35 s (bands at 1 k-point) and 47 s (bands at 2 k-points) on 16 vCPUs (AMD EPYC).", "Our DFT code, r²SCAN single point with band energies (16 atoms, 5×5×5 k-mesh, bands at 4 k-points): 6 s on 4 vCPUs (AMD EPYC).", "Our DFT code, r²SCAN DFPT permittivity and Born charges with their ground state (16 atoms, 32 k-points): 5.9 min on 4 vCPUs (AMD EPYC).", "Our DFT code, HSE06 DFPT permittivity and Born charges with their ground state (16 atoms, 32 k-points): 19 min on 16 vCPUs (AMD EPYC).", "Our DFT code, r²SCAN DFPT Γ-point phonons with their ground state (16 atoms, 32 k-points): 17 min on 16 vCPUs (AMD EPYC).", "pydefect, finite-size charge corrections, 8 runs: 2 to 3 s each on 4 vCPUs, summing to 21 s.", "Its runs, timed or not, include those on the perfect crystal, and the semilocal search for the defect's structures."]}}